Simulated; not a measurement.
{"formula": "ScFe2BC", "space_group": "Cmcm", "property": "electric field gradients and quadrupole couplings", "method": {"name": "r²SCAN", "program": "dft", "known_error": "In our tests on 74 crystals, none a known magnet or with a U, 83 quadrupole couplings lay typically 10% from the measured ones, but small ones can be far off, and in four salts with nearly degenerate d orbitals Fe's Mössbauer splittings were mostly 1.6 to 3 times too large."}, "notes": ["The gradients are for atoms at rest. Vzz is the tensor's principal value of largest size. A coupling is the size of eQVzz/h, for the isotope's tabulated quadrupole moment Q (Stone, IAEA, INDC(NDS)-0833, 2021).", "The gradients are those of the magnetic state, whose order, uneven filling of the orbitals or slight distortion can give a site a gradient or an asymmetry that the structure's symmetry forbids. Where it makes a site's atoms differ, the largest is given. An NQR line leaves out the hyperfine field of that order, which would split it.", "The remaining notes are on the crystal's structure and ground state.", "r²SCAN puts the magnetic metals Cr, Fe and Co too low in energy beside many of their compounds, so one that has been made can seem unstable, most of all where that element is among its competing phases.", "r²SCAN can give a metal moments that are too large, or that the real one lacks, and can choose the wrong order."], "caution": "Some of these results are doubtful; see the notes after them.", "structure": {"cell": {"a": 3.259, "b": 10.097, "c": 6.523}, "sites": [["Sc", "4c", 0, 0.4593, 0.25], ["Fe", "8f", 0, 0.1737, 0.0609], ["B", "4c", 0, 0.7352, 0.25], ["C", "4a", 0, 0, 0]], "relaxed_in": "r²SCAN", "starting_structure": "a calculated one, made by putting other elements into a structure from the Materials Project or the Crystallography Open Database and relaxing it with the learned potential PET-OMat"}, "values": {"sites": {"Sc": {"Vzz_1e21_V_per_m2": 3.25, "asymmetry": 0.09, "isotope": "45Sc", "quadrupole_coupling_size_MHz": 17.3, "highest_NQR_line_MHz": 3.7}, "Fe": {"Vzz_1e21_V_per_m2": 2.82, "asymmetry": 0.39}, "B": {"Vzz_1e21_V_per_m2": 0.86, "asymmetry": 0.16, "Vzz_axis": "along b", "isotope": "11B", "quadrupole_coupling_size_MHz": 0.844, "highest_NQR_line_MHz": 0.424}, "C": {"Vzz_1e21_V_per_m2": -1.54, "asymmetry": 0.53}}}, "ground_state": {"method": "r²SCAN", "program": "dft", "energy_above_hull_meV_per_atom": 75, "magnetic_order": "antiferromagnetic"}, "notes_on_the_results": {"notes": ["By Löwdin's projections, B's p orbital along the axis of Vzz holds 0.88 electrons, and the two across it 0.98 each on average. These counts move charge from anions to cations, so they compare only between sites with like neighbours, and to about 0.03 electron. In our tests an imbalance of under 0.2 electron followed the gradient poorly.", "At Sc, Fe and C, a coarser mesh of k-points may change the gradient by up to a quarter, or by 0.04 × 10²¹ V/m² where it is small."]}, "run_times": {"this_property": ["r²SCAN single point with electric field gradients, 2 runs (20 atoms, spin-polarised): 62 s (432 k-points) and 99 s (900 k-points) on 16 vCPUs (AMD EPYC).", "r²SCAN single point (20 atoms, 432 k-points, spin-polarised): 68 s on 16 vCPUs (AMD EPYC).", "Together these used 61 vCPU-minutes."]}}